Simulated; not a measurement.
{"subject": "Diffusion of one Bi adatom on bare anatase TiO₂(101)", "series": ["Adatoms on bare anatase TiO₂(101), in which the adatom changes", "Bi adatoms on bare faces of compounds and semiconductors, in which the substrate changes"], "substrate": "The cell has Ti₄₈O₉₆ and one adatom, in 11.33 × 10.25 Å at 90°, and is 28.3 Å high. The slab was cut from the bulk crystal, with 4 corrugated layers, of which the lowest is held. Its back is bare. Its lattice constants are r²SCAN+rVV10's. The clean slab was relaxed in each semilocal method, also from one random shake, which found nothing lower by over 0.02 eV.", "method": {"r²SCAN+rVV10": "Plane-wave PAW in the DFT code, with a cutoff of 570 eV (the middle of a smooth one), 2 × 2 k-points shifted off Γ, Gaussian smearing of 0.01 eV extrapolated to zero, and a dipole correction. Spin is collinear, with a free moment. Each site and saddle is converged to 0.03 eV/Å on DFT's own forces, and each saddle's DFT curvature along its path is negative or nearly zero, unless a doubt says otherwise. Forces had an SCF tolerance of 1e-6 eV an atom, which is looser than the default. Each energy had the default, and the program's search for lower electronic states.", "rev-vdW-DF2": "Converged in the same way in the same cell, with a cutoff of 510 eV. Its points began at r²SCAN+rVV10's, and it had no search of its own for other sites or paths.", "PBEsol": "Converged in the same way in the same cell, with a cutoff of 510 eV. Its points began at r²SCAN+rVV10's, and it had no search of its own for other sites or paths.", "HSE06+D3(BJ)": "Single points on r²SCAN+rVV10's structures, at 510 eV, with the search for lower electronic states. D3 has its published weights, under which its coefficients can jump along a path, so the barriers are HSE06's without it. Only each route's highest saddle was repeated.", "search": "The learned potential PET-MAD-S v1.6.0 and then PET-OMat-S v1.0.0, corrected to this case's 299 r²SCAN+rVV10 points, proposed the structures. From 14 unlike places it found 8 sites and traced 24 paths between sites. Exchange with the surface's atoms isn't covered. Every energy here is DFT's, but which sites a saddle joins, and the stability of each point in other directions, rest on that corrected potential. Routes that stop at a minimum beneath the surface weren't sought.", "left_out": "The energies have no zero-point or thermal part, and no spin–orbit coupling. The cell is neutral, and the surface has no defects but those named."}, "known_errors": ["Against 87 measured barriers on flat faces, mostly of metals, r²SCAN+rVV10's median error is 26% (0.08 eV), more often too high than too low, which misses our mark of 20%. Between cases that share an adatom or a substrate and differ by over 0.1 eV, it has the right order in 169 of 186 pairs, with a mean error of 47% of the mean difference. The measurements have errors too, and those of different laboratories sometimes differ severalfold. Only 9 of them aren't on metals (Ge(001), Si(001), TiO2(110), graphene), and there the median error is 31% (0.09 eV), or 26% in PBEsol.", "Against 26 measured adsorption energies of metal atoms, nearly all on metals, r²SCAN+rVV10's median error is 26% (0.53 eV; always guessing the measured median gives 15%), and it binds too strongly in 21. That misses our mark of 10%.", "A harder search from other starts, begun on another potential, was made for 19 random cases of this sort (4 slower ones, on the less symmetric faces above all, had not ended, and may do worse). It changed 1 of 18 barriers by over 0.03 eV (+0.12 eV), and 3 more had a value in only one of the searches. Rearranged structures are only met by chance, and it met one over 0.1 eV below the usual search's lowest in 4 of those cases. In one its lowest site was 0.1 eV (3%) lower.", "Thicker or wider slabs of this sort weren't tried with an adatom."], "meanings": "An adsorption energy is from the clean slab and the free atom, and is negative where the atom binds. A barrier for hopping is the highest saddle on the lowest route that was found from the adatom's lowest site to a copy of it, less that site's energy. A structure counts as rearranged, and not as a site, if an atom of the slab has left its place, or if the adatom lies over 2 Å below where it would touch the slab from above (by covalent radii).", "doubts": ["Some of these results are doubtful; see the notes after them."], "energies_eV": {"barrier for hopping, in the easiest direction": {"r²SCAN+rVV10": 0.284, "rev-vdW-DF2": 0.451, "PBEsol": 0.531, "HSE06": 0.198}, "adsorption energy": {"r²SCAN+rVV10": -0.7, "rev-vdW-DF2": -1.058, "PBEsol": -1.051, "HSE06+D3(BJ)": -0.565}}, "not_found": ["r²SCAN+rVV10 has no barrier for hopping in any other direction, as it didn't converge on a saddle at the top of the path."], "agreement_between_methods": ["The barrier for hopping spans 0.333 eV among these 4 methods, or 91% of their mean size.", "The adsorption energy spans 0.493 eV among these 4 methods, or 58% of their mean size.", "They agree on the sign of each energy that more than one of them gives."], "rates_per_second": {"about": "At 25, 100, 250 and 400 °C, for crossing one copy of that saddle from the site that its barrier counts from, by transition-state theory with no tunnelling or recrossing. Every method takes r²SCAN+rVV10's prefactors, which treat the adatom alone, on a held slab, as a quantum harmonic oscillator. The prefactors haven't been checked against measurements, and an error of 0.1 eV in a barrier changes a rate 49-fold at 25 °C and 5.6-fold at 400 °C.", "hopping, in the easiest direction": {"prefactor": "7.3e12, 7.3e12, 7.3e12, 7.3e12 (from vibrations of 1.7, 3.3 and 3.8 THz at the site, and 0.7 and 4.3 THz across the saddle)", "r²SCAN+rVV10": "1.2e8, 1.1e9, 1.3e10, 5.4e10", "rev-vdW-DF2": "1.7e5, 5.9e6, 3.3e8, 3.1e9", "PBEsol": "7.7e3, 4.9e5, 5.6e7, 7.7e8", "HSE06": "3.3e9, 1.5e10, 9.0e10, 2.4e11", "fastest_over_slowest": "4.3e5, 3.1e4, 1.6e3, 3.1e2"}}, "routes_in_r²SCAN+rVV10": {"barrier for hopping, in the easiest direction": "The route runs along [010]. On the corrected potential the route has 4 moves, of 0.9, 1.2, 1.2 and 0.9 Å, and advances by (3.8, 0.0) Å."}, "sites_and_saddles_in_r²SCAN+rVV10": {"lowest site": {"nearest_neighbours_A": "2 O at 2.20, 1 O at 3.03, 1 Ti at 3.39, 1 O at 3.49, 2 Ti at 3.51, 2 O at 3.57, 2 Ti at 3.75", "height_over_the_clean_slab's_outermost_atom_A": 1.32, "most_displaced_atom_of_the_slab": "O, by 0.28 Å", "adatom's_Bader_charge_e": 0.8, "adatom's_Hirshfeld_moment_muB": 0.0, "cell's_moment_muB": 1.0, "highest_filled_and_lowest_empty_level_at_the_sampled_k_points_from_the_vacuum_eV": {"HSE06+D3(BJ)": [-3.92, -3.69]}, "atoms_around_the_adatom_A": "Bi 0.00 0.00 0.00; O 1.62 -0.72 -1.30; O -1.62 -0.72 -1.30; O 0.00 0.83 -2.91; Ti 0.00 2.72 -2.02; O 0.00 -2.87 -1.98; Ti -1.89 0.49 -2.92; Ti 1.88 0.49 -2.92; O 1.90 2.24 -2.02; O -1.91 2.24 -2.01; Ti 1.88 -2.38 -2.21; Ti -1.88 -2.38 -2.21"}, "saddle of the hop in the easiest direction": {"energy_over_the_lowest_site_eV": 0.284, "nearest_neighbours_A": "1 O at 2.10", "height_over_the_clean_slab's_outermost_atom_A": 2.01, "most_displaced_atom_of_the_slab": "Ti, by 0.19 Å", "adatom's_Bader_charge_e": 0.7, "adatom's_Hirshfeld_moment_muB": 1.76, "cell's_moment_muB": 1.0, "highest_filled_and_lowest_empty_level_at_the_sampled_k_points_from_the_vacuum_eV": {"HSE06+D3(BJ)": [-3.5, -3.31]}, "adatom's_rough_share_of_the_motion_along_the_path": 0.99, "atoms_around_the_adatom_A": "Bi 0.00 0.00 0.00; O 0.00 -0.77 -1.95; O 0.00 2.27 -2.69; Ti 0.00 0.52 -3.60; Ti 0.00 -2.40 -2.95; O -1.88 0.81 -3.38; O 1.88 0.81 -3.38"}, "other site 1": {"energy_over_the_lowest_site_eV": 0.059, "nearest_neighbours_A": "1 O at 2.14, 1 Ti at 2.86", "height_over_the_clean_slab's_outermost_atom_A": 1.96, "most_displaced_atom_of_the_slab": "O, by 0.18 Å", "adatom's_Bader_charge_e": 0.42, "adatom's_Hirshfeld_moment_muB": 0.94, "cell's_moment_muB": 1.0, "highest_filled_and_lowest_empty_level_at_the_sampled_k_points_from_the_vacuum_eV": {"r²SCAN+rVV10": [-5.14, -4.31]}, "atoms_around_the_adatom_A": "Bi 0.00 0.00 0.00; O 0.00 1.11 -1.83; Ti 0.00 -0.76 -2.76; O -1.91 -1.14 -2.65; O 1.91 -1.14 -2.65; Ti 0.00 2.11 -3.38"}, "other site 2": {"energy_over_the_lowest_site_eV": 0.222, "nearest_neighbours_A": "1 O at 2.12, 1 O at 3.19, 1 O at 3.35, 1 Ti at 3.61", "height_over_the_clean_slab's_outermost_atom_A": 1.78, "most_displaced_atom_of_the_slab": "Ti, by 0.18 Å", "adatom's_Bader_charge_e": 0.72, "adatom's_Hirshfeld_moment_muB": 1.69, "cell's_moment_muB": 3.0, "atoms_around_the_adatom_A": "Bi 0.00 0.00 0.00; O -1.09 -0.62 -1.71; O 2.58 -0.61 -1.77; O 0.71 0.94 -3.13; Ti -1.17 0.65 -3.35; O -1.17 2.41 -2.47; O 0.71 -2.70 -2.43; Ti -1.18 -2.25 -2.71; Ti 0.74 2.94 -2.65; Ti 2.62 0.58 -3.22"}}, "clean_surface": {"band_edges_on_a_Γ_centred_2x2_mesh_from_the_vacuum_eV": {"r²SCAN+rVV10": [-7.74, -4.99], "HSE06+D3(BJ)": [-8.47, -4.58]}, "the_same_at_the_k_points_of_the_adatom's_runs,_which_can_miss_the_edges": {"r²SCAN+rVV10": [-7.77, -4.86], "HSE06+D3(BJ)": [-8.5, -4.44]}}, "free_atom": {"moment_muB": {"r²SCAN+rVV10": 3.0, "rev-vdW-DF2": 3.0, "PBEsol": 3.0, "HSE06+D3(BJ)": 3.0}}, "notes_on_the_results": {"doubts": ["The search in r²SCAN+rVV10 ended with a site or path that DFT hadn't converged and that might change a barrier.", "For the saddle of the hop in the easiest direction, the program warned in HSE06+D3(BJ) of changed filling.", "For the lowest site and saddle of the hop in the easiest direction, the program warned in HSE06+D3(BJ) that the gap may close between the k-points.", "In rev-vdW-DF2, PBEsol and HSE06+D3(BJ) the spin differs between a site and its saddle. The barrier assumes that it changes freely, and a crossing of the two states elsewhere on the path could lie higher."]}, "run_times": ["r²SCAN+rVV10 relaxation of a clean slab (144 atoms): 575 s on 16 vCPUs (Intel Xeon).", "search for sites and paths on the learned potential PET-MAD-S v1.6.0 (145 atoms): 752 s on 16 vCPUs (Intel Xeon).", "r²SCAN+rVV10 single points that steer the search in the DFT code, 13 runs (145 atoms): 322 to 2,632 s each on 16 vCPUs (AMD EPYC, AMD EPYC 9755, Intel Xeon, Intel Xeon 6975P-C).", "search for sites and paths on the learned potential PET-OMat-S v1.0.0, corrected to the DFT points so far, 12 runs (145 atoms): 2,703 to 20,317 s each on 16 vCPUs (AMD EPYC, Intel Xeon).", "r²SCAN+rVV10 points that settle a minimum, and its search for lower states, in the DFT code, 5 runs (145 atoms): 90 to 127 s each on one H100.", "r²SCAN+rVV10 single points that steer the search in the DFT code, 24 runs (145 atoms): 17 to 57 s each on one H100.", "r²SCAN+rVV10 points that settle a saddle, and its search for lower states, in the DFT code, 28 runs (145 atoms): 48 to 1,355 s each on one H100.", "r²SCAN+rVV10 single point of a clean slab, with the search for lower states, in the DFT code (144 atoms): 631 s on 16 vCPUs (Intel Xeon).", "r²SCAN+rVV10 states of a free atom in the DFT code (1 atoms): 66 s on 8 vCPUs (AMD EPYC).", "r²SCAN+rVV10 single point of a clean slab, for its band edges, in the DFT code (144 atoms): 10 s on one H200.", "r²SCAN+rVV10 single points for the adatom's vibrations in the DFT code, 2 runs (145 atoms): 36 to 42 s each on one H100.", "rev-vdW-DF2 relaxation of a clean slab, 2 runs (144 atoms): 95 to 493 s each on 16 vCPUs (AMD EPYC 9755, Intel Xeon).", "rev-vdW-DF2 single point of a clean slab, with the search for lower states, in the DFT code (144 atoms): 409 s on 16 vCPUs (Intel Xeon).", "rev-vdW-DF2 states of a free atom in the DFT code (1 atoms): 38 s on 8 vCPUs (AMD EPYC).", "rev-vdW-DF2 points that settle a minimum, and its search for lower states, in the DFT code, 3 runs (145 atoms): 38 to 84 s each on one H100.", "rev-vdW-DF2 points that settle a saddle, and its search for lower states, in the DFT code (145 atoms): 62 s on one H100.", "PBEsol relaxation of a clean slab, 2 runs (144 atoms): 51 to 389 s each on 16 vCPUs (AMD EPYC 9755).", "PBEsol single point of a clean slab, with the search for lower states, in the DFT code (144 atoms): 182 s on 16 vCPUs (Intel Xeon 6975P-C).", "PBEsol states of a free atom in the DFT code (1 atoms): 16 s on 8 vCPUs (AMD EPYC).", "PBEsol points that settle a minimum, and its search for lower states, in the DFT code, 3 runs (145 atoms): 41 to 92 s each on one H100.", "PBEsol points that settle a saddle, and its search for lower states, in the DFT code (145 atoms): 42 s on one H100.", "HSE06+D3(BJ) single point of a clean slab, with the search for lower states, in the DFT code (144 atoms): 79 s on one H100.", "HSE06+D3(BJ) states of a free atom in the DFT code (1 atoms): 33 s on 8 vCPUs (AMD EPYC).", "HSE06+D3(BJ) single point of a clean slab, for its band edges, in the DFT code (144 atoms): 15 s on one H100.", "HSE06+D3(BJ) single points, with the search for lower states, in the DFT code (145 atoms): 193 s on one H100."]}